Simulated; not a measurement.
{"formula": "Fe6Ge5", "space_group": "C2/m", "property": "dilute substitutional solute", "of": {"solute": "Y"}, "method": {"name": "r²SCAN supercell, relaxed in a fixed cell and corrected for its strain", "program": "dft", "known_error": "In pure non-magnetic metals, plain r²SCAN missed 22 measured heats of solution by 0.13 eV on average and up to 0.5, 32 changes of volume by 0.6 Å³ and up to 3.8, with transition metals' the worst, and 18 bindings with a vacancy by 0.07 eV and up to 0.2, and all three heats at saturation were 0.3 to 0.7 eV too high; no compound was checked; no magnet was checked in this functional."}, "notes": ["An element's sites are numbered in the order in which the structure lists them.", "The remaining notes are on the crystal's structure and ground state.", "r²SCAN puts the magnetic metals Cr, Fe and Co too low in energy beside many of their compounds, so one that has been made can seem unstable, most of all where that element is among its competing phases.", "r²SCAN can give a metal moments that are too large, or that the real one lacks, and can choose the wrong order."], "structure": {"cell": {"a": 9.848, "b": 7.941, "c": 7.772, "beta": 107.58}, "sites": [["Fe", "4e", 0.25, 0.25, 0], ["Fe", "4g", 0, 0.2514, 0], ["Fe", "4i", 0.0634, 0, 0.7728], ["Fe", "4i", 0.387, 0, 0.52], ["Fe", "8j", 0.1988, 0.247, 0.3231], ["Ge", "4i", 0.1386, 0, 0.5018], ["Ge", "4i", 0.151, 0, 0.1108], ["Ge", "4i", 0.346, 0, 0.8849], ["Ge", "8j", 0.0603, 0.3024, 0.7123]], "relaxed_in": "r²SCAN", "starting_structure": "a calculated one from the Materials Project"}, "values": {"replaces": "Ge", "site": ["Ge", "8j", 0.0603, 0.3024, 0.7123], "heat_of_solution_from_its_element_eV": -0.01, "chemical_potential_of_the_replaced_atom_for_that_heat_from_its_element_eV": 0.0, "heat_of_solution_at_saturation_eV": 2.15, "change_of_volume_Å3_per_solute_atom": 17.3, "solute_moment_μB": -0.2}, "ground_state": {"method": "r²SCAN", "program": "dft", "energy_above_hull_meV_per_atom": 103, "magnetic_order": "ferromagnetic"}, "notes_on_the_results": {"notes": ["One atom of Y took the place of one of Ge or Fe in a ferromagnetic supercell of 88 atoms that repeats every 10.5 Å, and the atoms were relaxed in the fixed cell. Each of nine unlike sites was calculated.", "Its heat of solution on Ge4 is −0.01 eV, counted from hcp Y (space group P6_3/mmc, ferromagnetic in r²SCAN, unlike the real metal; the moments lower that metal by about 40 meV per Y atom). By these energies the host lies above a mixture of other phases, and so can't grow in equilibrium. The conditions that those would set stand in for its growth, with a chemical potential, counted from the element at 0 K, of 0.00 eV for Ge. The heat would be −0.01 eV on Ge1, 0.06 eV on Fe5, 0.24 eV on Ge3, 0.35 eV on Ge2, 0.56 eV on Fe3, 0.89 eV on Fe4, 1.37 eV on Fe2 and 1.62 eV on Fe1. At saturation the heat on Ge4 is 2.15 eV, with chemical potentials, counted from the elements at 0 K, of −2.17 eV for Y and 0.00 eV for Ge, in equilibrium with elemental Ge, solid Fe₃Ge from the Materials Project and solid YFe₂Ge₂ from the Materials Project. The higher the heat at saturation, the less dissolves. The host lies 103 meV per atom above its competing phases of other formulas, and is taken as level with them for the chemical potentials, which is a convention: setting them by the host and some of those phases could move a heat by many times that much.", "With the Y on Ge4, relaxing moves the nearest atoms: 7 Fe by 0.08 to 0.45 Å outwards. The Y ends 0.27 Å off the site, and as nearest neighbours has 7 Fe at 2.72 to 2.84 Å and 5 Ge at 2.91 to 3.21 Å. By the cell's stress and the host's bulk modulus, each atom of Y would swell the crystal by 17.3 Å³, or 131% of a mean atom's volume. For the fixed cell's strain, 0.07 eV has been taken off its energy there. For a large misfit, larger cells changed the heats by up to 0.2 eV in our three tests, and may change them by more. The Y has a moment of 0.17 μB, against the host's. It changes the crystal's net moment by +0.55 μB.", "On Ge1 the Y would change the volume by +15.3 Å³, has a moment of 0.12 μB against the host's, and has 7 Fe at 2.63 to 2.95 Å and 7 Ge at 2.78 to 3.11 Å. On Fe5 it would change the volume by +24.2 Å³, has next to no moment, and has 6 Ge at 2.72 to 2.80 Å and 6 Fe at 2.78 to 3.20 Å. On Ge3 it would change the volume by +15.5 Å³, has a moment of 0.19 μB against the host's, and has 8 Fe at 2.73 to 2.96 Å and 5 Ge at 2.86 to 3.05 Å. On Ge2 it would change the volume by +18.0 Å³, has a moment of 0.19 μB against the host's, and has 9 Fe at 2.75 to 2.93 Å and 5 Ge at 2.75 to 3.07 Å.", "No site between the atoms was calculated. Each cell was relaxed again after the Y had been pushed 0.3 Å off its place, so that no symmetry could hold it. That lowered the cell's energy by 0.14 eV for the lone Y on Fe4, and the results above are for that form. A lower form may still have been missed. Zero-point motion and the entropy of vibrations are left out."]}, "run_times": {"this_property": ["Choice of a supercell: 2 s on 16 vCPUs (AMD EPYC).", "r²SCAN single point (22 atoms, 480 k-points, spin-polarised): 5.1 min on 16 vCPUs (AMD EPYC).", "r²SCAN single point, 9 runs (spin-polarised): from 4.2 min (22 atoms, 480 k-points) to 20 min (88 atoms, 120 k-points) on 16 vCPUs (AMD EPYC), summing to 1.8 h.", "r²SCAN single point, 3 runs (88 atoms, 120 k-points, spin-polarised): 15 to 18 min each on 32 vCPUs (Intel Xeon), summing to 50 min.", "r²SCAN relaxation in a fixed cell, 28 runs (88 atoms, 18 k-points, spin-polarised): from 4.8 min (5 steps) to 12 min (9 steps) on 16 vCPUs (AMD EPYC), summing to 3.4 h.", "Together these used 111 vCPU-hours.", "Its runs, timed or not, include those on the perfect crystal, but not any shared ones behind its elements' energies and its competing phases."]}}